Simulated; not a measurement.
{"formula": "Sb2Te2Se", "space_group": "R3m", "property": "relaxed structure and formation energy", "method": {"name": "r²SCAN+rVV10", "program": "dft", "known_error": "On layered crystals in our tests, it missed measured formation enthalpies by 0.08 eV per atom and volumes by 1.9% on average. Its competing phases and elements may have used any of our builds. Put on one zero, their energies agreed within 0.13 meV per atom in nine of ten, but about one magnetic run in fifty ended in another state."}, "notes": ["A learned potential took the relaxation's first steps, and DFT finished it. No distortion of lower symmetry was looked for, except any that an order of spins or orbitals brings, so the crystal may be unstable against one.", "The values with spin–orbit coupling rest on a further run, with no atom moved. All the others leave it out.", "The hull is built from a list of measured and predicted phases of these elements, in the same method. Most of those were relaxed by a learned potential and then loosely by DFT, which in a few left the potential's cell as it was.", "A label such as Sb1 counts that element's sites, in the structure's order.", "The formation energy is relative to rhombohedral Sb, trigonal Te and trigonal Se.", "The relaxed crystal is itself among the listed phases, one from the Materials Project.", "Its two gaps alone don't show whether spin–orbit coupling has inverted the bands.", "Without spin–orbit coupling, a narrow gap in r²SCAN+rVV10 of a compound of Sb, Te, Hg or Tl can be too wide as well as too narrow.", "With spin–orbit coupling a gap in r²SCAN+rVV10 is usually too narrow, unless the bands are inverted, so it needn't be nearer the real one than the gap without."], "caution": "Some of these results are doubtful; see the notes after them.", "structure": {"cell": {"a": 4.202, "c": 30.187}, "sites": [["Sb", "3a", 0, 0, 0], ["Sb", "3a", 0, 0, 0.1995], ["Te", "3a", 0, 0, 0.3906], ["Te", "3a", 0, 0, 0.5986], ["Se", "3a", 0, 0, 0.8178]], "relaxed_in": "r²SCAN+rVV10", "before_relaxation": {"source": "a calculated one from the Alexandria database", "space_group": "R3m", "cell": {"a": 4.243, "c": 30.961}, "sites": [["Sb", "3a", 0, 0, 0], ["Sb", "3a", 0, 0, 0.2022], ["Te", "3a", 0, 0, 0.3898], ["Te", "3a", 0, 0, 0.6003], ["Se", "3a", 0, 0, 0.8214]]}}, "values": {"formation_energy_eV_per_atom": -0.164, "energy_above_hull_meV_per_atom": 30, "cohesive_energy_eV_per_atom": 2.82, "band_gap_eV": 0.46, "gap_is_direct": false, "least_direct_gap_eV": 0.53, "density_g_per_cm3": 6.23, "volume_Å3_per_atom": 30.77, "magnetic_order": "none", "formation_energy_with_spin_orbit_eV_per_atom": -0.154, "band_gap_with_spin_orbit_eV": 0.16, "least_direct_gap_with_spin_orbit_eV": 0.16, "dimensions_of_bonding": 2, "is_polar": true, "nearest_neighbours_Å": {"Sb–Se": 2.83, "Sb–Te": 2.98}, "neighbours": {"Sb1": "6 Te (3 at 2.98 and 3 at 3.18 Å) [SbTe₆ octahedron, angles 83 to 94°]", "Sb2": "3 Se at 2.83 Å and 3 Te at 3.14 Å [SbSe₃Te₃ octahedron, angles 84 to 96°]", "Te1": "3 Sb at 2.98 Å", "Te2": "6 Sb (3 at 3.14 and 3 at 3.18 Å)", "Se": "3 Sb at 2.83 Å"}, "lowest_mixture_of_other_formulas": [{"formula": "Sb4Te3Se3", "space_group": "Cm", "share_of_atoms": 0.667, "formation_energy_eV_per_atom": -0.214, "structure_is_from": "the Materials Project"}, {"formula": "Sb2Te3", "space_group": "R-3m", "share_of_atoms": 0.333, "formation_energy_eV_per_atom": -0.128, "structure_is_from": "the Materials Project"}], "energy_above_that_mixture_meV_per_atom": 22}, "measured": ["Measured on Sb2Te2Se (alloy, R-3m): band gap 0.38 eV (4.2 K, infrared transmission).", "Measured on Sb2Te2Se (R-3m): band gap 0.34 eV (296 K, optical transmission).", "Measured on Sb2Te2Se (R-3m): volume 30.32 Å³/atom (302 K, diffraction)."], "notes_on_the_results": {"notes": ["With a gap as narrow as this crystal's, r²SCAN+rVV10 can put the wrong valley lowest, as it does in Ge.", "Through its 6 Te, Sb1 shares edges with 9 Sb, and corners with 3 Sb (Sb–Te–Sb 179°). Through its 3 Te and 3 Se, Sb2 shares edges with 9 Sb, and corners with 3 Sb (Sb–Te–Sb 179°).", "The strongest bonds, judged by their lengths, form layers, and the shortest contact between those is Te–Se at 3.73 Å.", "The crystal lies 30 meV per atom above another structure of this formula, a measured one (COD 9007591) in space group R-3m. That structure has a formation energy of −0.194 eV per atom and 32.1 Å³ per atom, and is listed with 5 atoms in its primitive cell. On its own mesh of k-points, that structure's gap is 0.4 eV in r²SCAN+rVV10 (a full calculation, which looks between those k-points, may find it up to 1 eV narrower, or closed).", "No moments survive from a start with parallel spins.", "The band gap is indirect, from Γ to a point near k = (0, 0.1, 1.15). At their nearest, the two edges' k-points lie 0.29 Å⁻¹ apart. The least direct gap lies at a point near k = (0, 0.1, 1.14). Here k is in the reciprocal axes of the conventional cell."]}, "run_times": {"relaxation_and_ground_state": ["The learned potential PET-MAD, first guess at the structure, which DFT may not use (5 atoms): 13 s on 4 vCPUs (AMD EPYC).", "r²SCAN+rVV10 single point, 2 runs (5 atoms): 6 s (100 k-points) and 10 s (64 k-points, spin-polarised) on 4 vCPUs (AMD EPYC).", "r²SCAN+rVV10 relaxation (5 atoms, 121 k-points, 7 steps): 14 s on 4 vCPUs (AMD EPYC).", "r²SCAN+rVV10 relaxation (5 atoms, 338 k-points, 7 steps): 13 s on 16 vCPUs (AMD EPYC).", "r²SCAN+rVV10 single point with band energies, 4 runs (5 atoms, 169 k-points): from 9 s (bands at 11 k-points) to 14 s (bands at 88 k-points) on 4 vCPUs (AMD EPYC), summing to 44 s.", "r²SCAN+rVV10+SOC single point with band energies (5 atoms, 100 k-points, bands at 8 k-points): 13 s on 4 vCPUs (AMD EPYC).", "r²SCAN+rVV10+SOC single point with band energies (5 atoms, 100 k-points, with a search for the band edges over many further k-points): 23 s on 16 vCPUs (AMD EPYC).", "Together these used 16 vCPU-minutes."]}}